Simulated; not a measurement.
{"property": "capture of carriers at a defect's level", "host": "bixbyite Y₂O₃", "formula": "Y2O3", "space_group": "Ia-3", "defect": "Zr on a site of Y", "symbol": "Zr_Y", "level": "(0/-1)", "lies_on": "site 1 of Y's 2 kinds (6 O at a mean 2.28 Å in the crystal)", "method": "Every value is calculated by DFT, and not measured, in our plane-wave PAW DFT code. Each is under its method's name: the screened hybrid HSE06; DD-r²SCAN, which is r²SCAN with a share of 1/ε∞ = 0.267 of unscreened exact exchange; the middle-range hybrid HISS; or plain r²SCAN, whose gap is too narrow. The cell has 160 sites, on r²SCAN's lattice, with one mean-value k-point and smooth cutoffs centred on 510 eV (HSE06 and HISS) and 540 eV (DD-r²SCAN and r²SCAN). Each charge's start came from a search of many sites, shapes and spins in r²SCAN and HSE06, on an earlier build. HSE06 relaxed those starts. To find two states that a downhill path joins, one charge's structure is then given the other charge and relaxed. Each method relaxed both states at those spins, and followed each along the line through the minima, with closed shells kept unpolarised. Lower electronic states were searched for at both minima's structures, and not at the other points. The points take a looser SCF tolerance than the default, which moved a test's energy by under 0.2 meV. Where the carrier leaves its orbital on the defect, the difference of the two curves is extended as a straight line. Levels have Kumagai and Oba's correction (Phys. Rev. B 89, 195205), and count from that method's own band edges. The ions beyond the cell are added, as a second vibration that a point charge displaces, to the relaxation energies, Huang–Rhys factors, light, barriers and cross-sections. Cross-sections follow Alkauskas, Yan and Van de Walle (Phys. Rev. B 90, 075202), on each method's anharmonic curves. All take HSE06's electron–phonon coupling with the bands within 26 meV of the edge, uncorrected for the cell's charge, and a point charge's Sommerfeld factor at HSE06's harmonic mean mass. That analysis is by our own code. There is no spin–orbit coupling, dispersion term, vibrational entropy or narrowing of the gap by vibrations.", "lab_check": {"result": "This kind missed most of the marks that were set before it was compared with measurements. Only its levels passed. The figures are HSE06's, mostly for Si, Ge and GaN, and no gate oxide or silicon nitride was checked.", "levels": "Passed in HSE06 and DD-r²SCAN, and missed in the other two. 55 of 57 were found, and missed by 0.13 eV on average (10% of the gap), and by up to 0.67. DD-r²SCAN's missed by 0.13, HISS's by 0.18 and r²SCAN's by 0.28. Differences within a host missed by 0.14 eV, which is 90% of their mean size, though those over 0.2 eV had the right sign in 93% of pairs. The only three in oxides (Ga₂O₃ and ZnO) were all about 0.4 eV too shallow (34 to 71% of their depth). HSE06's gaps of GaN and AlN are 8% too narrow, and the other hybrids' 5 to 16% too wide. Oxides' gaps may be further off.", "relaxation_energies": "Missed. 20 were too large by 0.17 eV on average (53% of the measured mean), as an offset and not a factor, and the other hybrids' were larger still. In GaN about 0.07 eV of that comes from how the measured ones are defined. Changes within a host were good to 28%, and those over 0.1 eV had the right sign in 96% of pairs. Ten phonon energies were 37% too low, largely as they leave out the ions beyond the cell.", "light": "Missed. All 16 energies were too low, by 0.45 eV on average (17%; DD-r²SCAN's missed by 12% and HISS's by 11%) and by up to 1.3 in ZnO, though changes over 0.2 eV within a host all had the right sign. Ten widths in GaN were within 11% on average, but their order was unreliable.", "cross_sections": "Missed badly. 30 of 44 got a value. The 16 that release under three times their relaxation energy were off by a median factor of 10, and by up to 10⁵. The other 14 were off by a median factor of about 6,000, and by up to 10¹⁰ or more, nearly all too low, as were all 7 at attractive centres.", "barriers": "Missed. The cross-sections' own had a value for only 11, which missed by 0.02 eV on average, or as much as their size. Of the 16 classical barriers on the curves, 8 were under 0.1 eV, and the rest were 0.12 to 2.3 eV. So a high barrier or a small cross-section here doesn't show that the real capture is slow."}, "known_error": "A random sample, of 69 levels of 25 defects, was repeated in HSE06 in a cell about twice as large, at one k-point. In gaps over 2 eV the levels moved by 0.3% of the gap on average, the relaxation energies by 1.5% of their mean and the barriers by 5% of theirs. In narrower gaps those were 1.3%, 7% and 27%, the last mostly in a few cases. Cross-sections typically moved under twofold, but at worst by over 10⁵ (in Ge). By the later, fuller set of those repeats, about one in nine distances between the minima, and one in seven Huang–Rhys factors, moved by 10% or more. Searching 26 crossings in all coordinates changed their barriers by about 20% of their mean, and lowered 5 by over 0.1 eV. In a small cell, VASP's HSE06 repeated 172 sums of the two relaxation energies to 0.3% of their mean in the wider gaps, and to 0.5% in the narrower. In one more it ended in another electronic state, and was 55% higher. A barrier that rests on an extended curve is rough. Searching 61 defects again, with three times the random moves, found a lower state at 7 of their 183 stable charges (4%).", "definitions": "Q is the mass-weighted distance along the straight line from the higher charge's minimum (x = 0) to the lower's (x = 1). A charge's relaxation energy is its energy at the other's structure above its own minimum. Its phonon energy is from the cell's curvature along Q about that minimum, and its Huang–Rhys factor counts the phonons in its relaxation. A barrier on the curves is the least classical energy at which the two states meet, with the carrier at its band's edge. Tunnelling or a crossing off the line can make a real activation energy far lower, and a repulsive centre's field adds to it. Marcus's is (released − λ)²/4λ, for the mean relaxation energy λ, where the two are within twofold. A capture is inverted if it releases more than the final charge's relaxation energy. Light's energies are vertical ones, between the level and that band's edge. They're given where they lie in the gap and both charges keep the carrier on the defect, and don't show that it glows. A width is at half height, for a Gaussian. It takes one vibration along the line for all those in the cell, and so is narrower than they would give wherever soft and stiff ones both take part. A cross-section is for direct capture by many phonons alone, into one final structure, and is the coefficient over √(3kT/m), with the density-of-states mass. It leaves out capture through excited or hydrogen-like states, other vibrations, Auger capture and light, so a real one can be far larger. The carrier is taken to be in its band, though many oxides trap holes by themselves. A host's atom between the sites, with an empty site beside it, has sometimes just swung aside by about 1 Å, with its bonds whole. A small v is a vacancy.", "notes_with_values_in_HSE06_unless_they_name_another_method": ["In this host HSE06 traps a hole with no defect, about 0.13 eV from its band's edge. So a defect binds one only by as much as its level is deeper than that.", "Some of these results are doubtful; see the notes after them."], "band_gap_eV": {"HSE06": 5.66, "DD-r²SCAN": 6.82, "HISS": 6.42, "r²SCAN": 4.67}, "level_above_valence_band_eV": {"HSE06": 5.42, "DD-r²SCAN": 6.28, "HISS": 6.21, "r²SCAN": 4.66}, "distance_between_the_minima_u½Å": {"HSE06": 2.84, "DD-r²SCAN": 3.1, "HISS": 3.99, "r²SCAN": 2.56}, "longest_move_of_an_atom_Å": {"HSE06": 0.14, "DD-r²SCAN": 0.16, "HISS": 0.26, "r²SCAN": 0.12}, "part_of_each_relaxation_energy_from_ions_beyond_the_cell_eV": 0.29, "states": [{"charge": 0, "net_spin_μB": 1, "structure_in_HSE06": "One Zr lies on a 6-fold site of Y, with 6 O at 2.17 to 2.25 Å.", "relaxation_energy_eV": {"HSE06": 1.07, "DD-r²SCAN": 1.13, "HISS": 1.17, "r²SCAN": 0.96}, "phonon_energy_meV": {"HSE06": 27, "DD-r²SCAN": 25, "HISS": 20, "r²SCAN": 28}, "Huang_Rhys_factor": {"HSE06": 33.0, "DD-r²SCAN": 38.0, "HISS": 48.0, "r²SCAN": 28.0}}, {"charge": -1, "net_spin_μB": 0, "structure_in_HSE06": "One Zr lies 0.31 Å from a 6-fold site of Y, with 6 O at 2.14 to 2.35 Å.", "relaxation_is_a_rough_one_from_an_extended_curve_in": "r²SCAN", "relaxation_energy_eV": {"HSE06": 0.93, "DD-r²SCAN": 1.07, "HISS": 1.15, "r²SCAN": 0.77}, "phonon_energy_meV": {"HSE06": 29, "DD-r²SCAN": 30, "HISS": 28, "r²SCAN": 29}, "Huang_Rhys_factor": {"HSE06": 26.0, "DD-r²SCAN": 30.0, "HISS": 34.0, "r²SCAN": 21.0}}], "electron_capture": {"reaction": "Zr_Y(0) + e⁻ → Zr_Y(-1)", "centre": "neutral", "energy_released_eV": {"HSE06": 0.24, "DD-r²SCAN": 0.53, "HISS": 0.21, "r²SCAN": 0.01}, "barrier_on_the_curves_eV": {"DD-r²SCAN": 0.08}, "Marcus's_barrier_eV": {"HSE06": 0.14, "DD-r²SCAN": 0.07, "HISS": 0.19, "r²SCAN": 0.21}, "absorbed_light_that_frees_the_carrier_eV": {"HSE06": 1.31, "DD-r²SCAN": 1.66, "HISS": 1.38, "r²SCAN": 0.97}, "direct_multiphonon_cross_section_at_300_K_cm²": {"HSE06": 1.7e-16, "DD-r²SCAN": 3.6e-15, "HISS": 1.6e-17, "r²SCAN": 8.9e-18}, "its_range_among_the_hybrids_in_decades": 2.4, "in_HSE06": {"coupling_eV_per_u½Å": 0.063, "coupling_taken_at": "Zr_Y(-1)", "Sommerfeld_factor_at_300_K": 1.0, "coefficient_at_300_K_cm³_per_s": 2.7e-09, "cross_section_cm²": {"150 K": 1.3e-17, "450 K": 5.4e-16}, "its_activation_energy_near_300_K_eV": 0.09}}, "hole_capture": {"reaction": "Zr_Y(-1) + h⁺ → Zr_Y(0)", "centre": "attractive", "energy_released_eV": {"HSE06": 5.42, "DD-r²SCAN": 6.28, "HISS": 6.21, "r²SCAN": 4.66}, "barrier_on_the_curves_eV": {"HSE06": "over 2.5", "DD-r²SCAN": "over 2.5", "HISS": "over 2.5", "r²SCAN": "over 2.5"}, "Marcus's_barrier_eV": {"HSE06": "over 2.5", "DD-r²SCAN": "over 2.5", "HISS": "over 2.5", "r²SCAN": "over 2.5"}, "emitted_light_eV": {"HSE06": 4.35, "DD-r²SCAN": 5.15, "HISS": 5.04, "r²SCAN": 3.7}, "its_width_at_0_K_eV": {"HSE06": 0.5, "DD-r²SCAN": 0.5, "HISS": 0.49, "r²SCAN": 0.49}, "doubts_on_the_cross_section": "In HSE06 the capture releases over three times its relaxation energy, where one vibration gives far too little, and other routes usually take over. An attractive centre often captures much faster through its hydrogen-like states.", "direct_multiphonon_cross_section_at_300_K_cm²": {"HSE06": "under 1e-24", "DD-r²SCAN": "under 1e-24", "HISS": "under 1e-24", "r²SCAN": "under 1e-24"}, "in_HSE06": {"coupling_eV_per_u½Å": 0.0063, "coupling_taken_at": "Zr_Y(-1)", "Sommerfeld_factor_at_300_K": 20.0}}, "agreement_between_methods": {"the_level_lies": {"in the gap's upper half": "HSE06, DD-r²SCAN, HISS and r²SCAN"}, "the_lower_barrier_on_the_curves_is": {"the electron's": "HSE06, DD-r²SCAN, HISS and r²SCAN"}, "the_electron's_capture_is": {"not inverted": "HSE06, DD-r²SCAN, HISS and r²SCAN"}, "the_hole's_capture_is": {"inverted": "HSE06, DD-r²SCAN, HISS and r²SCAN"}, "range_of_λ_among_the_hybrids_as_percent_of_its_mean": 15}, "atoms_in_HSE06": {"orbital_that_takes_the_carrier": "By Löwdin's projections at x = 0.5 and one k-point, which can make like atoms differ, it has 41% on Zr1 (mostly d), 13% on Y1 (mostly d), 12% on Y3 (mostly d) and 12% on Y2 (mostly d), and 2% on the half of the atoms that is furthest from the defect.", "bonds_and_near_distances_that_change_most_Å_from_0_to_-1": ["Y2–O8 2.322 → 2.483", "O7–Y1 2.322 → 2.483", "Y3–O9 2.322 → 2.483", "O5–Zr1 2.249 → 2.348", "O6–Zr1 2.249 → 2.348", "O4–Zr1 2.249 → 2.348"], "columns": "atom | place at x = 0, in Å from the defect's middle | move to x = 1, in Å | moments at x = 0 and 1, in μB | Bader charges likewise", "nearest_atoms": ["Zr1 | 0.00 0.00 0.00 | -0.08 -0.08 -0.08 | 0.50 0.00 | 2.27 1.86", "O1 | -1.25 1.15 -1.35 | 0.01 0.04 0.01 | 0.03 0.00 | -1.48 -1.47", "O2 | -1.35 -1.25 1.15 | 0.01 0.01 0.04 | 0.03 0.00 | -1.48 -1.47", "O3 | 1.15 -1.35 -1.25 | 0.04 0.01 0.01 | 0.03 0.00 | -1.48 -1.47", "O4 | 1.50 1.41 -0.91 | 0.01 0.01 -0.03 | 0.01 0.00 | -1.48 -1.48", "O5 | -0.91 1.50 1.41 | -0.03 0.01 0.01 | 0.01 0.00 | -1.48 -1.48", "O6 | 1.41 -0.91 1.50 | 0.01 -0.03 0.01 | 0.01 0.00 | -1.48 -1.48", "Y1 | 0.05 -2.51 -2.87 | -0.09 0.08 0.06 | 0.08 0.00 | 2.21 2.12", "Y2 | -2.87 0.05 -2.51 | 0.06 -0.09 0.08 | 0.08 0.00 | 2.21 2.12", "Y3 | -2.51 -2.87 0.05 | 0.08 0.06 -0.09 | 0.08 0.00 | 2.21 2.12", "O7 | 1.47 -4.15 -3.71 | 0.01 -0.02 -0.01 | 0.00 0.00 | -1.49 -1.49", "O8 | -3.71 1.47 -4.15 | -0.01 0.01 -0.02 | 0.00 0.00 | -1.49 -1.49", "O9 | -4.15 -3.71 1.47 | -0.02 -0.01 0.01 | 0.00 0.00 | -1.49 -1.49"]}, "curves_in_HSE06": {"columns": "x | Q in u½Å | the cell's energy in eV above its own minimum, of Zr_Y(0) | of Zr_Y(-1). Brackets mark a point that the curve leaves out, as one charge's electrons are changing their state there or before it, and a dash one that wasn't obtained.", "points": ["-1.94 | -5.50 | 2.666 | –", "-1.49 | -4.24 | 1.461 | –", "-0.97 | -2.74 | 0.588 | (1.347)", "-0.44 | -1.25 | 0.127 | (0.988)", "0.00 | 0.00 | 0.000 | 0.634", "0.25 | 0.71 | 0.045 | 0.399", "0.50 | 1.42 | 0.184 | 0.191", "0.75 | 2.13 | 0.426 | 0.050", "1.00 | 2.84 | 0.776 | 0.000", "1.42 | 4.04 | 1.629 | 0.157", "1.82 | 5.17 | 2.749 | 0.614", "2.22 | 6.32 | 4.205 | 1.412", "2.64 | 7.49 | 6.056 | 2.611"]}, "host_crystal": {"primitive_cell_Å": ["5.3045 5.3045 5.3045", "5.3045 -5.3045 -5.3045", "-5.3045 5.3045 -5.3045"], "supercell_matrix": [[-1, 1, 0], [0, -1, 1], [1, 2, 1]], "nearest_image_Å": 15, "means_over_directions_in_r²SCAN": {"optical_permittivity": 3.75, "static_permittivity": 12.8, "mean_longitudinal_optical_phonon_meV": 74}, "masses_of_one_band_and_valley_in_HSE06": {"electron": {"density_of_states": 0.52, "harmonic_mean": 0.52}, "hole": {"density_of_states": 2.9, "harmonic_mean": 2.5}}}, "notes_on_the_results": {"notes_with_values_in_HSE06_unless_they_name_another_method": ["This Zr_Y(-1) lies 0.10 eV above the lowest that was found at that charge, which lies on site 2 of Y's 2 kinds (6 O at a mean 2.28 Å in the crystal). The level between the two charges' lowest states, which needs a change of site, is at 5.32 eV from the valence band's edge.", "At the other charge's structure Zr_Y(-1) has a lower electronic state than the one whose values are given: by 0.14 eV in HSE06 (net spin 0 μB), 0.25 eV in DD-r²SCAN (net spin 0 μB) and 0.35 eV in HISS (net spin 0 μB).", "With no defect, this host traps electrons in HSE06, and this level is little deeper than that, if at all. "]}, "run_times": ["HSE06 relaxation and search for lower electronic states in our DFT code, 4 runs (160 atoms): 37 to 57 s each on one H100.", "HSE06 in our DFT code: both charges' relaxations, the points of both curves, and the searches for lower electronic states (160 atoms): 296 s on one H100.", "HSE06 relaxation of the perfect supercell, and band edges in the primitive cell, in our DFT code (160 atoms): 20 s on one H200.", "HSE06 electron–phonon couplings with the band edges in our DFT code (160 atoms): 148 s on one H100.", "DD-r²SCAN in our DFT code: both charges' relaxations, the points of both curves, and the searches for lower electronic states (160 atoms): 415 s on one H100.", "DD-r²SCAN relaxation of the perfect supercell, and band edges in the primitive cell, in our DFT code (160 atoms): 20 s on one H200.", "HISS in our DFT code: both charges' relaxations, the points of both curves, and the searches for lower electronic states (160 atoms): 340 s on one H100.", "HISS relaxation of the perfect supercell, and band edges in the primitive cell, in our DFT code (160 atoms): 37 s on one H200.", "r²SCAN in our DFT code: both charges' relaxations, the points of both curves, and the searches for lower electronic states (160 atoms): 1,818 s on 32 vCPUs (AMD EPYC 9755).", "r²SCAN relaxation of the perfect supercell, and band edges in the primitive cell, in our DFT code (160 atoms): 18 s on 32 vCPUs (AMD EPYC)."]}